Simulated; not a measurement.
{"formula": "C11H9AgClN3S", "space_group": "P-1", "property": "orbital make-up of the electronic states", "method": {"name": "r²SCAN+rVV10, with Löwdin's projections of the states", "program": "our DFT code", "known_error": "In our tests on 61 crystals, our DFT code and VASP agreed within 0.05 eV on a centre and 1 point on a share nine times in ten, but another choice of orbitals often changes a share by 10 to 60% of itself, and typically moves a centre by 0.1 eV, or by 0.3 for an early metal's d and 0.7 for a metal's p."}, "notes": ["Our DFT code projects the states on free atoms' orbitals, made orthogonal by Löwdin's method, and our own script averages over energy, so counts and shares are approximate.", "A shell's centre is the mean energy of the middle 80% of its filled states, over all its element's atoms, and its marks are the means around their 10% and 90% points. Its count includes its share of the bonds, so a formally empty shell has one too.", "Energies are from the valence-band top, and states are counted down to −12 eV. A shell may have gaps between its marks, so its centre is a mean and needn't be a level. Weight in a distant band can pull a mark far out, and the centre too.", "The shares of the highest filled and the lowest empty state are means over any states that are degenerate with them. Those within 0.3 eV can differ, since a flatter band nearby can outweigh that state.", "The rest of the states lies in shells that aren't named, such as most elements' outer s, or in no orbital, as between the atoms. Most metals' empty p shells aren't projected on, so their neighbours' counts and shares take in part of that weight.", "The remaining notes are on the crystal's structure and ground state.", "r²SCAN+rVV10 puts Cu's and Ag's filled d levels too high, so such a compound's gap is typically 0.6 to 1.1 eV too narrow, and can close."], "caution": "Some of these results are doubtful; see the notes after them.", "values": {"filled_shells": {"Ag 4d": {"electrons_per_atom": 9.8, "centre_eV": -2.49, "lower_mark_eV": -4.1, "upper_mark_eV": -0.9}, "C 2p": {"electrons_per_atom": 2.8, "centre_eV": -5.19, "lower_mark_eV": -9.7, "upper_mark_eV": -1.0}, "N 2p": {"electrons_per_atom": 3.2, "centre_eV": -5.71, "lower_mark_eV": -10.8, "upper_mark_eV": -1.7}, "H 1s": {"electrons_per_atom": 0.7, "centre_eV": -6.26, "lower_mark_eV": -10.3, "upper_mark_eV": -3.5}, "S 3p": {"electrons_per_atom": 3.8, "centre_eV": -3.92, "lower_mark_eV": -7.8, "upper_mark_eV": -0.9}, "Cl 3p": {"electrons_per_atom": 5.7, "centre_eV": -1.96, "lower_mark_eV": -3.7, "upper_mark_eV": -0.5}}, "shares_within_0.3_eV_of_the_valence_band_top_percent": {"Cl 3p": 28, "Ag 4d": 28, "C 2p": 23, "S 3p": 7, "N 2p": 3, "the rest": 11}, "shares_within_0.3_eV_of_the_conduction_band_bottom_percent": {"C 2p": 65, "N 2p": 17, "S 3p": 8, "H 1s": 1, "Ag 4d": 1, "the rest": 6}, "shares_of_the_highest_filled_state_percent": {"Cl 3p": 34, "Ag 4d": 34, "C 2p": 15, "S 3p": 3, "N 2p": 1, "the rest": 13}, "shares_of_the_lowest_empty_state_percent": {"C 2p": 61, "N 2p": 17, "S 3p": 10, "H 1s": 2, "Ag 4d": 1, "the rest": 9}}, "structure": {"cell": {"a": 6.931, "b": 6.957, "c": 12.93, "alpha": 91.66, "beta": 104.81, "gamma": 107.17}, "sites": [["Ag", "2i", 0.2437, 0.1113, 0.1225], ["C", "2i", 0.0911, 0.5994, 0.7925], ["C", "2i", 0.1148, 0.609, 0.6921], ["C", "2i", 0.2088, 0.2061, 0.5564], ["C", "2i", 0.2775, 0.1948, 0.666], ["C", "2i", 0.3265, 0.6878, 0.9797], ["C", "2i", 0.3547, 0.2299, 0.4974], ["C", "2i", 0.3688, 0.7713, 0.344], ["C", "2i", 0.4177, 0.7244, 0.6198], ["C", "2i", 0.4337, 0.7559, 0.4541], ["C", "2i", 0.4391, 0.7323, 0.8121], ["C", "2i", 0.486, 0.2054, 0.7148], ["N", "2i", 0.2889, 0.6745, 0.8636], ["N", "2i", 0.3072, 0.7268, 0.523], ["N", "2i", 0.329, 0.6908, 0.7054], ["H", "2i", 0.0048, 0.5595, 0.6136], ["H", "2i", 0.0476, 0.456, 0.1802], ["H", "2i", 0.0471, 0.1977, 0.5189], ["H", "2i", 0.1691, 0.1772, 0.7151], ["H", "2i", 0.2083, 0.7664, 0.3063], ["H", "2i", 0.2297, 0.7703, 1.0031], ["H", "2i", 0.2849, 0.5351, 1.0039], ["H", "2i", 0.4665, 0.8075, 0.1997], ["H", "2i", 0.4924, 0.7672, 0.017], ["S", "2i", 0.3166, 0.2449, 0.3601], ["Cl", "2i", 0.0929, 0.1428, 0.902]], "relaxed_in": "r²SCAN+rVV10", "starting_structure": "a measured one from the Crystallography Open Database"}, "ground_state": {"method": "r²SCAN+rVV10", "program": "our DFT code", "energy_above_hull_meV_per_atom": 262, "magnetic_order": "none"}, "notes_on_the_results": {"notes": ["What a shell has below the lowest energy that is counted, as in the 2s bands of N, O and F, is left out, so its count can be short. That limit may run through a band here, so the marks and centres of N 2p and H 1s may depend on it."]}, "run_times": {"this_property": ["Our DFT code, r²SCAN+rVV10 single point with density of states (52 atoms, 48 k-points, 405-point k-mesh for the density of states): 3.8 min on 16 vCPUs (Intel Xeon)."]}}